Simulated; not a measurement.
{"title": "On bare monoclinic ZrO₂(-111), one Zr atom takes 2 OCH₃", "sort": "removal by an acid", "process": "A model of a step in thermal atomic layer etching. Materials and reagents are varied systematically, so this pair needn't be a known or workable etch.", "surface": "bare monoclinic ZrO₂(-111). The reacting atom is one of the top Zr atoms, chosen for its low coordination. It starts with 6 O as neighbours.", "notation": "Each energy is that of its equation's right side less the left, so it's negative where energy is released. What isn't in square brackets is a gas.", "series": [{"series": "On oxides, a metal atom takes 2 OCH₃", "what_changes": "the surface", "here": "bare monoclinic ZrO₂(-111)"}, {"series": "On bare monoclinic ZrO₂(-111), one Zr atom takes 2 of an anionic ligand", "what_changes": "the ligand", "here": "OCH₃"}, {"series": "On bare monoclinic ZrO₂(-111), one Zr atom takes one OCH₃ after another", "what_changes": "their number", "here": 2}], "method": {"slab": "The slab was cut from the bulk crystal, with 3 trilayers, of which the lowest is held. Its back is bare and relaxed. For this record DFT relaxed all but the 36 held atoms of the slab's 108 (Zr₃₆O₇₂), in a periodic cell of 11.97 by 12.18 Å at 114° (1.33 nm²) that is 27.5 Å high.", "dft": "Plane-wave PAW DFT in our DFT code, with a cutoff of 570 eV (around which the plane waves fade out), the Γ point alone, Gaussian smearing of 0.02 eV and a dipole correction. Each gas is one molecule in a box, at the same cutoff. Structures were converged on r²SCAN+rVV10's own forces, to 0.03 eV/Å unless a doubt says otherwise, by our optimiser, in which a learned potential only chooses the next point. Each energy is then a single point with a search for lower electronic states, magnetic ones included. The values in HSE06-D3(BJ), rev-vdW-DF2, RPBE and ωB97M-V are such single points on r²SCAN+rVV10's structures, and not those methods' own minima or saddles. RPBE has no dispersion term, so can put a state that dispersion binds, as it does a large adsorbed molecule, far too high.", "search": "Each changed surface was searched with the potential PET-MAD-S 1.6, learned from r²SCAN without spin, with D3(BJ) added, in 480 to 576 relaxations from random starts, short hot dynamics, ligands placed anew, hops of anions and hops of protons. Only forms in which every ligand is whole and bonded to the reacting atom, and no other metal atom has moved by over 1.6 Å, were counted. Those counts include a deeper search, from new starts and with more moves of anions, for the surface with 1 OCH₃ on its Zr atom and 1 H on its O atoms and the surface with 2 OCH₃ on its Zr atom and 2 H on its O atoms. For the surface with 2 OCH₃ on its Zr atom and 2 H on its O atoms, DFT also relaxed a form that was found from another start, or on the matching slab of Hf. Molecules' shapes and spins were searched with the learned potential OrbMol-v2. DFT relaxed the lowest one or few of each, and its own lowest is given. A lower form may exist."}, "known_errors": ["This sort missed our check against whether acetylacetone etches oxide powders continuously, a little or not at all, which tests only an order. Over 9 cases, the energy of an atom's whole removal from one flat face in r²SCAN+rVV10 put 7 of 20 like pairs (35%) in the measured order, where the mark was 75% and chance gives 50%. So these energies alone don't tell which oxides an acid etches. No other acid was tested. Split afterwards, 4 of 6 pairs of one valence were right, but only 3 of the other 14. The likely reason is that these energies lack the entropy of the gas that is used up, and so favour a metal that takes more ligands.", "A search with twice the effort and another seed led DFT to a form of one of the changed surfaces over 0.1 eV lower in 11 of 46 repeated cases (by up to 1.33 eV). Those repeats were made without any deeper search. On halides, slabs with 1.5 to 2.1 times the atoms changed 12 cases' energies by 0.076 eV on average (2.1% of their mean size), and by at most 0.22. VASP, on the same structures and where it found the same total moments, changed 26 cases' energies by 0.035 eV on average (1.3% of their mean size), and by at most 0.18. A finer k-mesh changed 24 cases' energies by 0.007 eV on average (0.2% of their mean size), and by at most 0.08.", "With two or more ligands on the atom, one search alone can miss a far lower form. ", "Molecules and crystals passed our check of the changes between like cases, against measured or tabulated enthalpies, which include the vibrations that these energies lack. r²SCAN+rVV10's mean errors, with their shares of the enthalpies' mean size, were 0.17 eV (5%) for 19 sublimations of halides, 0.10 eV (9%) for 13 gaseous dimers and adducts, 0.31 eV (33%) for 9 gas reactions that each exchange two to four F for Cl (half of it from InF₃ alone) and 0.33 eV (35%) for 4 reactions that form gaseous acetylacetonates. In the first two groups its values mostly lie above the enthalpies. On r²SCAN+rVV10's structures the four shares were 4, 8, 50 and 52% in HSE06-D3(BJ); 11, 10, 39 and 46% in rev-vdW-DF2; 43, 42, 41 and 53% in RPBE; 4, 5, 35 and 24% in ωB97M-V.", "Energies are electronic ones, extrapolated to no smearing, with no zero-point, thermal or entropy terms and no spin–orbit coupling. They hold for this slab and coverage, and the slab's size wasn't varied for this case.", "These are differences between minima. No barrier was calculated, nor any decomposition of the ligands, and each gas is the one written molecule, though some would condense or form larger ones."], "values": [{"quantity": "energy to take up the last ligand from its acid", "definition": "[the surface with 1 OCH₃ on its Zr atom and 1 H on its O atoms] + CH₃OH → [the surface with 2 OCH₃ on its Zr atom and 2 H on its O atoms]", "eV": {"r²SCAN+rVV10": -1.54, "HSE06-D3(BJ)": -1.46, "rev-vdW-DF2": -1.32, "RPBE": -0.41, "ωB97M-V": -1.61}, "agreement": "The 4 methods with dispersion agree on the sign, and span 0.29 eV, or 19% of r²SCAN+rVV10's value. RPBE, without dispersion, has the same sign as r²SCAN+rVV10."}], "notes": ["With 1 OCH₃, a ligand is mainly bonded to a neighbouring Zr atom.", "With 2 OCH₃, 1 of the surface's own O has changed site. That state's energy includes this, on which the methods can differ much.", "With 2 OCH₃, a ligand is mainly bonded to a neighbouring Zr atom."], "states": {"about": "All of these are r²SCAN+rVV10's, unless a key names another method. An atom's number is its place in the cell, and a bonded neighbour is any atom within about 1.3 times the sum of the covalent radii. A slab's gap and edges are those of the whole thin slab at its k-points, surface states and underside included, so they aren't the material's own. The dipole is the whole cell's, and is positive where its positive end is on top. Numbers differ from state to state. Positions are those of the reacting atom, its ligands and their bonded neighbours, or of the atoms around a vacancy, with the vacuum along +z.", "each": [{"state": "the starting surface", "formula": "Zr₃₆O₇₂", "bonded_neighbours_Å": {"Zr99": "O106 1.98, O75 2.00, O96 2.13, O78 2.26, O105 2.27, O102 2.28"}, "bonds_that_tie_it_to_the_surface_Å": {"Zr99": [1.98, 2.0, 2.13, 2.26, 2.27, 2.28]}, "bader_charges_e": {"Zr99": 2.65}, "gap_eV": {"r²SCAN+rVV10": 4.17, "HSE06-D3(BJ)": 5.26}, "band_edges_from_the_vacuum_eV": {"r²SCAN+rVV10": {"highest_filled": -6.88, "lowest_empty": -2.71}, "HSE06-D3(BJ)": {"highest_filled": -7.57, "lowest_empty": -2.31}}, "dipole_e_Å": 0.0, "positions_Å": "O75 -0.26 2.79 12.31; O78 -3.07 3.64 12.66; O96 0.11 5.24 13.88; Zr99 -1.19 3.55 13.91; O102 -2.42 1.66 14.27; O105 -2.34 5.45 14.36; O106 0.34 2.67 14.81"}, {"state": "the surface with 1 OCH₃ on its Zr atom and 1 H on its O atoms", "formula": "Zr₃₆CH₄O₇₃", "other_starts_relaxed_by_dft_lie_higher_by_eV": [0.09], "bonded_neighbours_Å": {"Zr99": "O75 2.04, O78 2.10, O96 2.17, O106 2.19, O105 2.20, O102 2.22, O109 2.67", "H114": "O106 0.96"}, "bonds_that_tie_it_to_the_surface_Å": {"Zr99": [2.04, 2.1, 2.17, 2.19, 2.2, 2.22]}, "ligands'_bonds_to_metal_atoms_Å": ["OCH₃: O109–Zr84 2.46, O109–Zr89 2.15, O109–Zr99 2.67"], "rise_from_its_starting_place_Å": -0.01, "bader_charges_e": {"Zr99": 2.69, "O109": -1.26, "sum over the ligands": -0.7}, "gap_eV": {"r²SCAN+rVV10": 4.12, "HSE06-D3(BJ)": 5.24}, "dipole_e_Å": 0.31}, {"state": "the surface with 2 OCH₃ on its Zr atom and 2 H on its O atoms", "formula": "Zr₃₆C₂H₈O₇₄", "other_starts_relaxed_by_dft_lie_higher_by_eV": [0.02, 0.04, 0.19, 0.43, 0.46, 0.71, 0.79], "bonded_neighbours_Å": {"Zr99": "O75 2.02, O78 2.09, O105 2.17, O96 2.20, O102 2.21, O114 2.21, O109 2.68", "H119": "O79 0.96", "H120": "O107 0.96"}, "bonds_that_tie_it_to_the_surface_Å": {"Zr99": [2.02, 2.09, 2.17, 2.2, 2.21]}, "ligands'_bonds_to_metal_atoms_Å": ["OCH₃: O109–Zr84 2.48, O109–Zr89 2.16, O109–Zr99 2.68", "OCH₃: O114–Zr82 2.20, O114–Zr99 2.21"], "rise_from_its_starting_place_Å": -0.02, "bader_charges_e": {"Zr99": 2.69, "O109": -1.26, "O114": -1.26, "sum over the ligands": -1.41}, "gap_eV": {"r²SCAN+rVV10": 4.12, "HSE06-D3(BJ)": 5.21}, "band_edges_from_the_vacuum_eV": {"r²SCAN+rVV10": {"highest_filled": -6.12, "lowest_empty": -2.0}, "HSE06-D3(BJ)": {"highest_filled": -6.8, "lowest_empty": -1.58}}, "dipole_e_Å": 0.56, "positions_Å": "O75 -0.22 2.84 12.36; O78 -2.96 3.64 12.60; O79 2.39 -0.54 15.22; Zr82 1.52 1.81 13.21; Zr84 -4.18 5.50 13.44; Zr89 -4.29 2.14 13.45; O96 0.19 5.19 13.89; Zr99 -1.32 3.58 13.89; O102 -2.22 1.59 14.20; O105 -2.23 5.50 14.31; O107 -5.93 -1.02 14.96; O109 -3.78 3.59 14.96; C110 -4.16 3.65 16.31; H111 -3.83 2.76 16.86; H112 -3.72 4.53 16.79; H113 -5.25 3.74 16.41; O114 0.40 2.64 14.90; C115 0.36 2.05 16.18; H116 -0.25 2.63 16.87; H117 1.37 2.00 16.61; H118 -0.05 1.03 16.14; H119 1.96 0.21 15.66; H120 -5.43 -0.44 15.54"}, {"state": "CH₃OH", "formula": "CH₄O", "bonded_neighbours_Å": {"H1": "O2 0.96"}, "bader_charges_e": {"H1": 0.56, "O2": -1.11}}]}, "run_times": ["r²SCAN+rVV10 relaxation in our DFT code, with the learned potential PET-MAD choosing the steps, 13 runs (108 to 120 atoms): 32 to 139 s each on 16 vCPUs (AMD EPYC, Intel Xeon).", "r²SCAN+rVV10 single point in our DFT code, with a search for lower electronic states, 13 runs (108 to 120 atoms): 66 to 332 s each on 16 vCPUs (AMD EPYC, Intel Xeon).", "search for low forms with the learned potential PET-MAD and D3(BJ), 5 runs (111 to 120 atoms): 1,093 to 6,162 s each on 16 vCPUs (AMD EPYC, Intel Xeon).", "search for low forms with the learned potential PET-MAD and D3(BJ), 2 runs (108 to 111 atoms): 1,792 to 2,085 s each on 32 vCPUs (AMD EPYC, Intel Xeon).", "rev-vdW-DF2 single point in our DFT code, with a search for lower electronic states, 3 runs (108 to 120 atoms): 32 to 58 s each on 16 vCPUs (AMD EPYC).", "RPBE single point in our DFT code, with a search for lower electronic states, 3 runs (108 to 120 atoms): 24 to 49 s each on 16 vCPUs (AMD EPYC).", "HSE06-D3(BJ) single point in our DFT code, with a search for lower electronic states (108 atoms): 20 s on one H200.", "ωB97M-V single point in our DFT code, with a search for lower electronic states (108 atoms): 36 s on one H200.", "HSE06-D3(BJ) single point in our DFT code, with a search for lower electronic states (114 atoms): 787 s on 16 vCPUs (Intel Xeon).", "ωB97M-V single point in our DFT code, with a search for lower electronic states (114 atoms): 3,387 s on 16 vCPUs (Intel Xeon).", "HSE06-D3(BJ) single point in our DFT code, with a search for lower electronic states (120 atoms): 20 s on one H100.", "ωB97M-V single point in our DFT code, with a search for lower electronic states (120 atoms): 50 s on one H100.", "search for a molecule's low forms with the learned potential OrbMol-v2 (6 atoms): 9 s on 8 vCPUs (Intel Xeon).", "r²SCAN+rVV10 relaxation of a molecule in our DFT code, with the learned potential OrbMol-v2 choosing the steps (6 atoms): 14 s on 16 vCPUs (AMD EPYC).", "r²SCAN+rVV10 single point of a molecule in our DFT code, with a search for lower electronic states (6 atoms): 38 s on 8 vCPUs (AMD EPYC).", "rev-vdW-DF2 single point of a molecule in our DFT code, with a search for lower electronic states (6 atoms): 20 s on 8 vCPUs (AMD EPYC).", "RPBE single point of a molecule in our DFT code, with a search for lower electronic states (6 atoms): 15 s on 8 vCPUs (AMD EPYC).", "HSE06-D3(BJ) single point of a molecule in our DFT code, with a search for lower electronic states (6 atoms): 24 s on 8 vCPUs (AMD EPYC).", "ωB97M-V single point of a molecule in our DFT code, with a search for lower electronic states (6 atoms): 80 s on 8 vCPUs (AMD EPYC)."]}